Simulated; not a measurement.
{"formula": "CaFePdGe2", "space_group": "I-4m2", "property": "magnetic moments under pressure", "method": {"name": "r²SCAN, from cells of slightly less and more volume with the shape and atoms relaxed, at 0 K", "program": "dft", "known_error": "In our tests of r²SCAN on three strongly magnetic metals, the net moment's fall with pressure was within 12% of the measured one in two of them, but three times too small in YFe₂, and in 29 crystals whose d ln m/d ln V was 1 or more, another meta-GGA found no magnetic order in half, and typically differed by a factor of two in the rest."}, "notes": ["The remaining notes are on the crystal's structure and ground state.", "r²SCAN puts the magnetic metals Cr, Fe and Co too low in energy beside many of their compounds, so one that has been made can seem unstable, most of all where that element is among its competing phases.", "r²SCAN can give a metal moments that are too large, or that the real one lacks, and can choose the wrong order."], "values": {"log_moment_slope_with_log_volume": 0.6, "hydrostatic_bulk_modulus_GPa": 90.3}, "structure": {"cell": {"a": 4.167, "c": 10.471}, "sites": [["Ca", "2a", 0, 0, 0], ["Fe", "2c", 0, 0.5, 0.25], ["Pd", "2d", 0, 0.5, 0.75], ["Ge", "4e", 0, 0, 0.378]], "relaxed_in": "r²SCAN", "starting_structure": "a calculated one from the Alexandria database"}, "ground_state": {"method": "r²SCAN", "program": "dft", "energy_above_hull_meV_per_atom": 61, "magnetic_order": "antiferromagnetic"}, "notes_on_the_results": {"notes": ["With 2% less and more volume (steps of 0.02 in ln V), and the shape and atoms relaxed, in the same magnetic order, the pressure changes by +1.89 and −1.72 GPa, which is a bulk modulus of 90.3 GPa. Each 1% of volume changes a by 0.37% and c by 0.26%.", "The integral of the spin density's size, which is 0.68 μB per atom, changes by −1.24% when squeezed and by +1.17% when stretched, so d ln m/d ln V is 0.60."]}, "run_times": {"this_property": ["r²SCAN relaxation in a fixed cell, 5 runs (10 atoms, 486 k-points, spin-polarised): from 15 s to 30 s (both of those: 2 steps) on 16 vCPUs, summing to 1.9 min."]}}